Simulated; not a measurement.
{"formula": "Sr5SeS4", "space_group": "C2/m", "property": "point defect", "of": {"defect": "Se vacancy"}, "method": {"name": "r²SCAN+rVV10 supercell at one k-point, searched from several starting structures in PBEsol, corrected for its size, and set against HSE06's band edges", "program": "VASP 6.6.1, with our DFT code for the band edges and the permittivity, and pydefect 0.10.1 for the correction", "known_error": "Seven anion vacancies' levels were 0.6 eV from measured ones on average; formation energies were 0.5 eV off for Schottky and Frenkel pairs, nearly all in halides, and a like calculation of neutral oxygen vacancies was 0.8 eV off."}, "notes": ["Charges from +2 to 0 were calculated, in a supercell of 50 atoms whose images lie 10.5 Å apart. There, at one mean-value k-point, away from Γ, VASP relaxed six defect structures with PBEsol, and then, with r²SCAN+rVV10, the best at each charge that the defect held. A relaxation stops, often at its first step in the second functional, once it is predicted to gain under 4 meV more in the first or 8 meV in the second, and that gain is counted. One that runs out of steps may have up to 50 meV left. The size correction (after Kumagai and Oba) uses a static permittivity of 10.3.", "The remaining notes are on the crystal's structure and ground state.", "The gap in r²SCAN+rVV10 is typically 20 to 30% too narrow, by our tests."], "caution": "Some of these results are doubtful; see the notes after them.", "values": {"host_band_gap_eV": 3.29, "stable_charges": [2, 1, 0], "further_charges_may_be_stable": true, "transition_levels": [{"charges": "+2/+1", "above_valence_band_eV": 1.48, "below_conduction_band_eV": 1.81}, {"charges": "+1/0", "above_valence_band_eV": 2.79, "below_conduction_band_eV": 0.51}], "formation_energy_with_fermi_level_at_valence_band_top_eV": {"+2": -3.83, "+1": -2.35, "0": 0.43}, "formation_energy_with_fermi_level_in_mid_gap_eV": -0.71, "growth_for_these_energies": {"favours_the_defect": "most", "chemical_potentials_from_elements_at_0_K_eV": {"Se": -4.78}, "in_equilibrium_with": ["elemental Sr", "solid SrSe from the Materials Project"]}, "opposite_growth": {"chemical_potentials_from_elements_at_0_K_eV": {"Se": 0.0}, "in_equilibrium_with": ["elemental Se"], "adds_to_formation_energy_eV": 4.78}, "unpaired_electrons": {"+2": 0, "+1": 1, "0": 0}, "capture_of_a_carrier": {"charge_before": 2, "captures": "electron", "zero_phonon_line_eV": 1.81, "relaxation_energy_eV": 0.52, "mean_phonon_energy_meV": 22, "huang_rhys_factor": 23.7, "classical_barrier_to_nonradiative_capture_eV": 0.81, "emission_peak_if_radiative_eV": 1.29, "emission_width_at_300_K_eV": 0.4}}, "structure": {"cell": {"a": 14.216, "b": 4.285, "c": 10.502, "beta": 119.5}, "sites": [["Sr", "2a", 0, 0, 0], ["Sr", "4i", 0.2019, 0, 0.8045], ["Sr", "4i", 0.3969, 0, 0.6034], ["Se", "2c", 0, 0, 0.5], ["S", "4i", 0.2007, 0, 0.2981], ["S", "4i", 0.4008, 0, 0.0996]], "relaxed_in": "r²SCAN+rVV10", "starting_structure": "a calculated one from the Alexandria database"}, "ground_state": {"method": "r²SCAN+rVV10", "program": "our DFT code", "energy_above_hull_meV_per_atom": 5, "magnetic_order": "none"}, "notes_on_the_results": {"notes": ["Aligned by the mean electrostatic potential, HSE06's valence-band top lies 0.37 eV below r²SCAN+rVV10's, and its conduction-band bottom 0.21 eV above r²SCAN+rVV10's, whose gap is 2.71 eV with the supercell's settings. Unless it is said below, a deep level stays put while those edges move, so its depth changes by that edge's shift.", "At a charge of +2, its 6 nearest Sr (at first 3.08 Å away) move about 0.2 Å outwards. At a charge of +1, with one unpaired electron and 60% of the atoms' spin on six Sr, its 6 nearest Sr (at first 3.08 Å away) move about 0.05 Å outwards. At a charge of 0, its 6 nearest Sr (at first 3.08 Å away) move about 0.05 Å inwards.", "These energies put the crystal 5 meV per atom above its competing phases of other formulas, which is within the functional's error, so it is taken as level with them, which narrows the chemical potentials' range or fixes them.", "At a charge of +2 the defect can capture an electron from the conduction-band bottom, which frees 1.81 eV. The atoms then move, by 3.3 amu^½ Å in mass-weighted distance, and give 0.52 eV to phonons, so the emission peaks at 1.29 eV. Of that relaxation, 0.24 eV is the correction for the cell's size, mostly for the ions' polarisation beyond it. The motion and its forces are only those within the cell. By the forces that set off that motion, the phonons' mean energy is 22 meV, and so the Huang–Rhys factor is 24. That makes the band 0.25 eV wide at half its height in the cold, and 0.40 eV at 300 K. The two states' parabolas cross 0.81 eV up, which is the classical barrier to capture without light. Any error in HSE06's gap passes into these energies. Stiff modes rule the phonons' mean energy, so the Huang–Rhys factor is a lower bound. In our tests in GaN, this method's emission peaks were 0.15 to 0.9 eV too low.", "No run was made at a negative charge, since the search stops where PBEsol shows no level of the defect's own for more electrons, so such a state isn't ruled out.", "With the Fermi level less than 2.35 eV above the valence-band top its energy is below zero, so it would form until it had pushed the Fermi level back.", "HSE06 often makes so wide a gap too narrow, by a few tenths of an eV or, in the widest, by over 2 eV, so levels may lie further from one edge or both than is given, and one just inside the true gap may be missed. The edges' error also passes into the formation energies of charged states, and of those with a shallow or localised carrier."]}, "run_times": {"this_property": ["Our DFT code, r²SCAN single point, 2 runs (10 atoms): 6 s (36 k-points) and 16 s (144 k-points) on 4 vCPUs (AMD EPYC).", "Our DFT code, r²SCAN single point with band energies (10 atoms, 36 k-points, bands at 86 k-points): 8 s on 16 vCPUs (AMD EPYC).", "Our DFT code, r²SCAN single point with band energies (10 atoms, 36 k-points, bands at 33 k-points): 13 s on 4 vCPUs (AMD EPYC).", "Our DFT code, HSE06 single point with band energies (10 atoms, 36 k-points, bands at 1 k-point): 43 s on 16 vCPUs (Intel Xeon).", "Our DFT code, r²SCAN single point with band energies (10 atoms, 81 k-points, bands at 4 k-points): 12 s on 4 vCPUs (Intel Xeon).", "Our DFT code, r²SCAN DFPT Γ-point phonons, permittivity and Born charges with their ground state (10 atoms, 36 k-points, further k-points of its own for the field's response): 22 s on 16 vCPUs (Intel Xeon).", "pydefect, finite-size charge corrections, 8 runs: 2 to 3 s each on 4 vCPUs (AMD EPYC), summing to 20 s.", "Its runs, timed or not, include those on the perfect crystal, and any on an element, but not those behind its hull of competing phases."]}}